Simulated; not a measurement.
{"formula": "Al2SiO4(OH)2", "space_group": "Pnma", "property": "the elastic constants, and the bulk, shear and Young's moduli", "method": {"name": "small strains, starting from the crystal as relaxed in r²SCAN", "program": "our DFT code", "run_in": "r²SCAN", "as_run": ["Our DFT code strained the relaxed crystal, in r²SCAN."], "in_general": "The cell is strained slightly along each independent direction, its atoms are relaxed, and the elastic constants are read from the stresses, in the ground state's own method and magnetic order. The moduli are Hill's means for a dense polycrystal at 0 K. They say how a perfect crystal gives at first, and nothing of when it yields or breaks. Our DFT code, VASP or ABINIT gives the forces and stresses, and our own scripts fit the constants to them. Outside our DFT code they also relax the atoms, and they correct VASP's stress for its cutoff.", "caveats": ["The real crystal has each H in one of two places at random. This is an ordered model of it."]}, "notes": ["Our DFT code strained the relaxed crystal, in r²SCAN."], "caution": "Some of these results are doubtful; see the notes after them.", "values": {"bulk_modulus_in_GPa": null, "shear_modulus_in_GPa": null, "Young's_modulus_in_GPa": null}, "structure": {"cell": {"a": 8.957, "b": 8.529, "c": 4.669}, "sites": [["Al", "8d", 0.1299, 0.0807, 0.0955], ["H", "8d", 0.222, 0.1355, 0.5528], ["Si", "4c", 0.4391, 0.25, 0.8982], ["O", "4c", 0.0298, 0.25, 0.2957], ["O", "4c", 0.2544, 0.25, 0.9316], ["O", "8d", 0.0078, 0.5951, 0.2124], ["O", "8d", 0.2483, 0.5624, 0.907]], "relaxed_in": "r²SCAN", "starting_structure": "a calculated one from the Open Quantum Materials Database"}, "notes_on_the_results": {"notes": ["Stiffness: a strain of about 1% moves atoms by up to 0.58 Å, too far for the stresses to be taken as linear in it, so there are no reliable elastic constants. The crystal is very soft along that motion, or unstable. Atoms of the site H move furthest, one of them roughly along [110], under the strain ε₃ = +1%, ε₆ = −1.5% (x along a and y in the plane of a and b).", "A linear fit to the stresses all the same gives, in GPa, C₁₁ = 357, C₁₂ = 84.6, C₁₃ = 158, C₂₂ = 290, C₂₃ = 129, C₃₃ = 171, C₄₄ = 115, C₅₅ = 127, C₆₆ = 89.5 (atoms relaxed under strains of about 1%, x along a and y in the plane of a and b). Hill's mean of those gives a bulk modulus of 167 GPa and a shear modulus of 82.2 GPa. These numbers may be far off, and don't count as results."]}, "run_times": {"this_calculation": ["Our DFT code, r²SCAN relaxation in a fixed cell for the elastic constants, 6 runs (44 atoms, 54 k-points): from 16 s (7 steps) to 32 s (13 steps) on 16 vCPUs, summing to 2.4 min."]}}